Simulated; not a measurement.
{"formula": "La3Ce2ThP6", "space_group": "C2/m", "property": "relaxed structure and formation energy", "method": {"name": "r²SCAN+rVV10", "program": "our DFT code", "known_error": "On compounds with a large volume per atom in our tests, it missed measured formation enthalpies by 0.06 eV per atom and volumes by 1.7% on average. Its competing phases and elements may have used any of our builds. Put on one zero, their energies agreed within 0.13 meV per atom in nine of ten, but about one magnetic run in fifty ended in another state."}, "notes": ["A learned potential took the relaxation's first steps, and DFT finished it. No distortion of lower symmetry was looked for, except any that an order of spins or orbitals brings, so the crystal may be unstable against one.", "The values with spin–orbit coupling rest on a further run, with no atom moved and the spins started along c. All the others leave it out. In our tests on ThN and ThTe, the coupling raised the formation energy by 0.01 eV per atom in our DFT code, but by 0.06 and 0.03 in VASP.", "The hull is built from a list of measured and predicted phases of these elements, in the same method. Most of those were relaxed by a learned potential and then loosely by DFT, which in a few left the potential's cell as it was.", "In our tests the cohesive energies of Th to Cm missed by up to 1 eV per atom.", "The states at the Fermi level are averaged over about 0.1 eV.", "A label such as La1 counts that element's sites, in the structure's order.", "The formation energy is relative to double hcp La, fcc Ce, fcc Th and black P (measured enthalpies usually start from red P or else from white P, which lies higher).", "Our list of phases has no other structure of this formula, so none was compared.", "r²SCAN leaves the 4f electron of trivalent Ce at the Fermi level, which can make an insulator a metal. A partly filled 4f shell has several states in r²SCAN, and a calculation can end in one that is up to 0.1 eV per atom above the lowest.", "Thorium has no stable isotope, so this crystal is radioactive.", "r²SCAN+rVV10 can give a metal moments that are too large, or that the real one lacks, and can choose the wrong order.", "The moment on Ce is the spin alone, without the orbital moment, which opposes the spin and is usually larger."], "caution": "Some of these results are doubtful; see the notes after them.", "structure": {"cell": {"a": 7.303, "b": 12.645, "c": 7.311, "beta": 109.45}, "sites": [["La", "2a", 0, 0, 0], ["La", "4g", 0, 0.3324, 0], ["Ce", "4h", 0, 0.1664, 0.5], ["Th", "2d", 0, 0.5, 0.5], ["P", "4i", 0.2508, 0, 0.7423], ["P", "8j", 0.2456, 0.3349, 0.7419]], "relaxed_in": "r²SCAN+rVV10", "before_relaxation": {"source": "a calculated one from the Alexandria database", "space_group": "C2/m", "cell": {"a": 7.251, "b": 12.563, "c": 7.273, "beta": 109.41}, "sites": [["La", "2a", 0, 0, 0], ["La", "4g", 0, 0.3333, 0], ["Ce", "4h", 0, 0.1667, 0.5], ["Th", "2d", 0, 0.5, 0.5], ["P", "4i", 0.2452, 0, 0.7385], ["P", "8j", 0.2466, 0.3328, 0.7384]]}}, "values": {"formation_energy_eV_per_atom": -1.8, "energy_above_hull_meV_per_atom": 0, "cohesive_energy_eV_per_atom": 5.88, "band_gap_eV": 0.0, "states_at_fermi_level_per_eV_per_atom": 0.46, "unenhanced_sommerfeld_coefficient_mJ_per_K2_per_mol_of_atoms": 1.07, "density_g_per_cm3": 5.82, "volume_Å3_per_atom": 26.53, "magnetic_order": "ferromagnetic", "kind_of_order_is_decided_in_this_method": false, "net_moment_μB_per_formula_unit": 1.86, "formation_energy_with_spin_orbit_eV_per_atom": -1.801, "band_gap_with_spin_orbit_eV": 0.0, "states_at_fermi_level_with_spin_orbit_per_eV_per_atom": 0.48, "dimensions_of_bonding": 3, "is_polar": false, "nearest_neighbours_Å": {"Th–P": 2.93, "Ce–P": 2.96, "La–P": 3.01}, "neighbours": {"La1": "6 P (4 at 3.01 and 2 at 3.03 Å) [LaP₆ octahedron]", "La2": "6 P (4 at 3.01 and 2 at 3.03 Å) [LaP₆ octahedron]", "Ce": "6 P at 2.96 Å [CeP₆ octahedron]", "Th": "6 P at 2.93 Å [ThP₆ octahedron]", "P1": "1 Th at 2.93 Å, 2 Ce at 2.96 Å and 3 La (2 at 3.01 and 1 at 3.03 Å)", "P2": "1 Th at 2.93 Å, 2 Ce at 2.96 Å and 3 La (2 at 3.01 and 1 at 3.03 Å)"}, "lowest_mixture_of_other_formulas": [{"formula": "La5ThP6", "space_group": "C2/m", "share_of_atoms": 0.6, "formation_energy_eV_per_atom": -1.833, "structure_is_from": "Alexandria"}, {"formula": "Ce5ThP6", "space_group": "C2/m", "share_of_atoms": 0.4, "formation_energy_eV_per_atom": -1.751, "structure_is_from": "Alexandria"}], "energy_above_that_mixture_meV_per_atom": 0}, "notes_on_the_results": {"notes": ["Through its 6 P, each La shares edges with 6 La, 4 Ce and 2 Th, and corners with 4 Ce and 2 Th. Through its 6 P, Ce shares edges with 6 La, 3 Ce and 3 Th, and corners with 6 La. Through its 6 P, Th shares edges with 6 La and 6 Ce, and corners with 6 La.", "The magnetic order is undecided, since the lowest states are too close to rank with confidence."]}, "run_times": {"relaxation_and_ground_state": ["The learned potential PET-MAD, first guess at the structure, which DFT may not use (12 atoms): 9 s on 4 vCPUs (AMD EPYC).", "Our DFT code, r²SCAN+rVV10 single point (12 atoms, 32 k-points, spin-polarised): 30 s on 4 vCPUs (Intel Xeon).", "Our DFT code, r²SCAN+rVV10 single point, 20 runs: from 12 s (12 atoms, 160 k-points, light settings) to 2.8 min (24 atoms, 90 k-points, spin-polarised, light settings) on 16 vCPUs (Intel Xeon), summing to 18 min.", "Our DFT code, r²SCAN+rVV10 relaxation (12 atoms, 5×5×5 k-mesh, spin-polarised, 5 steps): 41 s on 16 vCPUs (Intel Xeon).", "Our DFT code, r²SCAN+rVV10 single point with band energies (12 atoms, 288 k-points, bands at 241 k-points, spin-polarised): 1.7 min on 16 vCPUs (Intel Xeon).", "Our DFT code, r²SCAN+rVV10 single point with density of states (12 atoms, 63 k-points, 504-point k-mesh for the density of states, spin-polarised): 54 s on 16 vCPUs (Intel Xeon).", "Our DFT code, r²SCAN+rVV10+SOC single point with density of states (12 atoms, 63 k-points, 504-point k-mesh for the density of states): 2.8 min on 16 vCPUs (Intel Xeon).", "Together these used 6.5 vCPU-hours."]}}